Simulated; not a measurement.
{"formula": "Cr3B4", "space_group": "Immm", "property": "surface energy and work function", "of": {"face": "(0 1 1)", "terminations": ["Cr, with Cr at 0.55 Å and B at 1.07 Å beneath it as cut", "Cr, with B at 0.52 Å beneath it as cut"]}, "method": {"name": "r²SCAN on a slab", "program": "dft", "known_error": "In our r²SCAN tests on four faces of Fe and Ni, work functions were 0.25 to 1.0 eV too low, and Fe's mean surface energy matched measurement; other magnets' are untested."}, "notes": ["The slab was started in the crystal's magnetic order, and no other was tried at the face.", "The surface stress is rough: in our test on one face of a metal, it went from 0.8 to 1.9 N/m with the mesh and the thickness.", "The moments are sizes, for each element's outermost atoms, however deep those lie. Each is within a sphere whose radius is about 0.4 of its atom's shortest bond, so a change in that bond at the face changes the value by that alone.", "The cut breaks 62.4 Cr–B (2.16 to 2.37 Å) and 36.4 Cr–Cr (2.67 to 3.07 Å) bonds per nm², for the two new faces together.", "The slab's two sides differ, so its energy and stress are their means, and any pair of numbers is in the order of the terminations.", "The slab is bare and stoichiometric. A learned potential (PET-OMat) chose its cut and starting positions, from which r²SCAN relaxed it, with its middle held. A reconstruction may have been missed, and no other thickness was tried.", "The remaining notes are on the crystal's structure and ground state.", "r²SCAN puts the magnetic metals Cr, Fe and Co too low in energy beside many of their compounds, so one that has been made can seem unstable, most of all where that element is among its competing phases.", "r²SCAN can give a metal moments that are too large, or that the real one lacks, and can choose the wrong order."], "caution": "Some of these results are doubtful; see the notes after them.", "values": {"mean_surface_energy_J_per_m2": 3.31, "work_function_eV": [4.15, 4.12], "mean_tensile_surface_stress_averaged_over_directions_N_per_m": -0.2, "outer_atoms_move_out_from_slab_middle_A": [{"Cr": -0.17}, {"Cr": -0.09}], "moment_within_spheres_of_topmost_atoms_μB": [{"Cr": 2.62}, {"Cr": 2.9}], "their_moment_within_spheres_in_the_crystal_μB": [{"Cr": 1.48}, {"Cr": 1.48}]}, "measured": ["Measured on Cr3B4 (Immm): work function 3.14 eV (298 K).", "Measured on Cr3B4 (Immm): work function 3.1 eV (thermionic emission).", "Measured on Cr3B4 (Immm): work function 3.12 eV (extrapolated to 0 K from linear high-temperature dependence)."], "structure": {"cell": {"a": 2.913, "b": 3.066, "c": 12.849}, "sites": [["Cr", "2a", 0, 0, 0], ["Cr", "4j", 0.5, 0, 0.1853], ["B", "4i", 0, 0, 0.4337], ["B", "4j", 0.5, 0, 0.3592]], "relaxed_in": "r²SCAN", "starting_structure": "a measured one from the Crystallography Open Database", "slab": {"atoms": 56, "thickness_A": 11.9, "surface_cell": {"a": 5.83, "b": 6.75, "gamma": 78.1}}}, "ground_state": {"method": "r²SCAN", "program": "dft", "energy_above_hull_meV_per_atom": 11, "magnetic_order": "antiferromagnetic"}, "notes_on_the_results": {"notes": ["Another cut of this face, which the learned potential puts about as low or lower, wasn't calculated to the end or failed a check.", "The remaining notes are on the crystal's structure and ground state.", "In its magnetic order, a distortion strains the crystal by up to 0.5%, which is averaged out in the structure that is given."]}, "run_times": {"this_property": ["The learned potential PET-OMat, screening and relaxations of candidate slabs, 4 runs: from 32 s (at most 96 atoms, 1 face) to 1.9 min (at most 96 atoms, 11 faces) on 16 vCPUs, summing to 4.5 min.", "r²SCAN relaxation in a fixed cell, 4 runs (spin-polarised, cell with vacuum): from 8.4 min (28 atoms, 84 k-points, 6 steps) to 36 min (56 atoms, 42 k-points, 5 steps) on 16 vCPUs, summing to 1.8 h.", "r²SCAN single point, 7 runs (spin-polarised): from 3.0 min (28 atoms, 180 k-points, cell with vacuum) to 32 min (56 atoms, 90 k-points, cell with vacuum) on 16 vCPUs, summing to 97 min.", "Together these used 56 vCPU-hours.", "These runs were for 4 cuts of its faces together."]}}